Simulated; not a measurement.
{"fragment": "SiI2CH2CHCH2", "formula": "SiC3H5I2", "face": "NiSi(010)", "about": "Part of a network of reactions for the thermal atomic layer deposition of NiSi on itself. The slab was cut from the crystal at rev-vdW-DF2's lattice (a = 5.156, b = 3.364, c = 5.600 Å), and is 6.7 Å thick, with its lowest 40% of atoms held and Ni and Si outermost. In rev-vdW-DF2 its surface energy is 16% above that of the lowest face that was tried, (111), at chemical potentials midway between those of the film's equilibria with its two neighbouring solids. In rev-vdW-DF2's tests of this slab with Cl, CO and an adatom, a finer k-mesh than the energies' moved an energy of adsorption by up to 0.01 eV (0.9%), a wider cell (where the site was the same) by 0.05 eV (3.9%), and more held layers by 0.03 eV (2.3%), where the percentages are of those energies' mean size. Large adsorbates in the wide cell also shift the top atoms sideways, by up to 0.5 Å, which those tests don't cover. ", "method": "Plane-wave PAW DFT. rev-vdW-DF2 made the structures and vibrations, from starts that learned potentials proposed, and r²SCAN+rVV10, optB88-vdW and RPBE are single points on those structures. optB88-vdW is close kin to rev-vdW-DF2, so their agreement shows little, and RPBE has no dispersion, so it binds large fragments too weakly. A star marks what is adsorbed. Each fragment is alone in its cell on a clean face, where a film that grows is crowded and rough. Energies are electronic, with no zero-point energy unless they say so. The slab is Ni40Si40, with its lowest 32 atoms held, in a cell of 1.16 nm² by 22.5 Å, with a dipole correction. Its k-mesh is 2×2 shifted for structures and 3×3 shifted for energies, which are extrapolated from a Gaussian smearing of 0.2 eV. Each energy had a search for lower electronic states. rev-vdW-DF2's also tested for a magnet, and the other methods have spin only where it found one. Free molecules and solids were relaxed in rev-vdW-DF2 too, in cells and meshes of their own, and each method has one cutoff for them and the slab. Atoms count as bonded within 1.22 times the sum of their covalent radii plus 0.1 Å, and hollows of different stacking aren't told apart. Wavenumbers are with the slab held still, so by the reduced mass the stretch of a bond to one of its atoms is too low, by up to about half where that atom is much the lighter.", "search": "The learned potential PET-MAD relaxed 112 starts, which were made by docking it at random sites. It then tried 96 changes to the lowest. Another learned potential relaxed 144 more starts. DFT relaxed 5 of the proposed structures.", "known_errors": ["Against 9 binding energies of H, O and small molecules on Ru, Rh and Ir, derived from measurements, the mean absolute error was 0.33 eV (29% of the mean size) in rev-vdW-DF2, 0.49 (43%) in r²SCAN+rVV10, 0.33 (29%) in optB88-vdW and 0.29 (25%) in RPBE. In rev-vdW-DF2, all of them were too strong. RPBE's error is mostly that of NH₃ and two alkanes, which it binds too weakly or not at all. In rev-vdW-DF2, 7 differences between them of over 0.2 eV (0.61 on average) were 25% off, and 100% had the right sign. So rev-vdW-DF2 missed our pass mark (0.2 eV and 25%, with differences under 50% off and 85% right in sign). Trends between faces are barely tested. No measured case had a halogen, a precursor or a large ligand, or was on Mo or a compound.", "A random 75 early fragments were searched again, about three times as hard and from another seed. In rev-vdW-DF2 that found a state over 0.1 eV lower (3% of a mean formation energy) in 6 of them, by at most 0.8 eV. The larger ones among them had had about 50 to 65 starts on PET-MAD, where later ones have 112."], "first_starts_that_became_something_else_on_PET-MAD": {"SiICH2CHCH2* + I*": 39, "SiCH2CHCH2* + 2 I*": 5, "cyclo[CH(CH2)CH2SiI]* + I*": 3, "[I][Si]12([I])[CH2][CH]1[CH2]2*": 1, "others": 1}, "formation_energy_eV": {"reaction": "3 CH4(g) + SiH4(g) + 2 HI(g) → SiI2CH2CHCH2* + 6.5 H2(g)", "rev-vdW-DF2": -1.6, "r²SCAN+rVV10": -1.8, "optB88-vdW": -1.62, "RPBE": 0.62, "range": "2.42 eV, 172% of their mean size (0.20 eV without RPBE)", "signs": "differ, but only by RPBE's"}, "in_rev-vdW-DF2": {"bonded": "C to 1 Si (×2); Si to 1 Si; I to 1 Ni", "bonds_to_the_slab_Å": {"C1–Si(s)": [1.94], "C4–Si(s)": [1.96], "Si9–Si(s)": [2.32], "I10–Ni(s)": [2.67]}, "own_bonds_Å": {"C1–C4": 1.54, "C4–C6": 1.53, "C6–Si9": 1.89, "Si9–I10": 2.56, "Si9–I11": 2.47}, "bader_charge_e": -1.36, "bader_charges_e": {"C1": -0.62, "C4": -0.57, "C6": -0.69, "Si9": 1.3, "I10": -0.35, "I11": -0.49}, "work_function_eV": {"clean": 5.01, "with_it": 4.6}, "d_band_centre_of_the_bonded_atoms_when_clean_eV": -1.77, "largest_move_of_a_slab_atom_Å": 0.24, "poses_and_their_eV_above_it_on_the_structures_mesh": [["C to 1 Si (×2); Si to 1 Si; I to 1 Ni", 0.0], ["C to 1 Si (×2); Si to 2 Ni; I to 1 Ni (×2)", 0.15], ["C to 1 Si (×2); Si to 1 Ni and 1 Si; I to 1 Si", 0.16], ["C to 1 Si (×2); Si to 1 Si; I to 1 Ni", 0.21], ["C to 1 Si (×2); Si to 1 Ni; I to 1 Ni", 0.33]], "structure_Å": "C1 0.00 0.00 1.73; H2 -0.89 -0.66 1.74; H3 0.63 -0.28 2.59; C4 -0.42 1.48 1.82; H5 -1.31 1.56 2.48; C6 0.70 2.33 2.43; H7 0.86 2.07 3.49; H8 1.67 2.12 1.90; Si9 0.47 4.18 2.18; I10 -2.03 4.60 2.60; I11 1.78 5.47 3.83; Si(s) 0.98 -0.29 0.08; Si(s) -1.13 2.13 0.11; Si(s) 1.05 4.78 0.01; Ni(s) -2.65 3.91 0.10"}, "run_times": ["a search for a fragment's poses with the learned potential PET-MAD (91 atoms): 553 s on 16 vCPUs (AMD EPYC).", "relaxations with a learned potential, and not DFT (91 atoms): 22 s on one shared H100.", "rev-vdW-DF2 relaxation of a slab, 6 runs (80 to 91 atoms): 40 to 293 s each on 16 vCPUs (AMD EPYC, Intel Xeon).", "rev-vdW-DF2 single point on a slab, with a search for lower electronic states, 3 runs (80 to 91 atoms): 25 to 424 s each on 16 vCPUs (AMD EPYC, Intel Xeon).", "r²SCAN+rVV10 single point on a slab, with a search for lower electronic states, 2 runs (80 to 91 atoms): 157 to 243 s each on 16 vCPUs (AMD EPYC, Intel Xeon).", "optB88-vdW single point on a slab, with a search for lower electronic states, 2 runs (80 to 91 atoms): 48 to 72 s each on 16 vCPUs (AMD EPYC, Intel Xeon).", "RPBE single point on a slab, with a search for lower electronic states, 2 runs (80 to 91 atoms): 28 to 51 s each on 16 vCPUs (AMD EPYC).", "rev-vdW-DF2 force constants of an adsorbate by finite differences in the DFT code, 2 runs (91 atoms): 406 to 923 s each on 16 vCPUs (AMD EPYC)."]}